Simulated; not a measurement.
{"material": "amorphous Co₇₄Ge₁₃Sc₁₃", "nominal_atomic_percent": {"Co": 74.0, "Ge": 13.0, "Sc": 13.0}, "how_its_cells_were_made": "The learned potential PET-OMat-S 1.0 cooled 4 melts of about 100 atoms (starting temperature 1600 to 2000 K) at 13 to 16 K/ps, with its pressure corrected to DFT's, to 45% of their starting temperature, and then to 300 K in a few ps. VASP, in r²SCAN at one k-point, with collinear spin from a ferromagnetic start, then relaxed each glass's atoms and volume at 0 K. So fast a quench leaves more disorder than a real glass has, and the composition may really crystallise or unmix.", "cell": "Number 4 of 4. One cell's values scatter about the glass's.", "atoms_in_the_cell": {"Co": 75, "Ge": 13, "Sc": 13}, "structure": {"method": "A learned potential's quench, relaxed in r²SCAN by VASP.", "cubic_cell_side_angstrom": 10.881, "positions_angstrom": {"Co": [[9.05, 7.68, 7.43], [0.97, 10.72, 6.88], [5.32, 5.8, 10.02], [3.76, 6.32, 0.96], [2.83, 5.32, 9.89], [9.86, 8.45, 5.1], [4.92, 1.47, 10.64], [8.97, 7.12, 3.17], [6.98, 9.11, 7.15], [2.43, 6.32, 2.97], [7.53, 8.03, 5.16], [8.97, 5.26, 7.89], [1.04, 9.5, 4.65], [7.68, 0.59, 7.14], [10.15, 1.6, 6.45], [7.4, 4.34, 5.87], [3.76, 1.43, 5.3], [1.3, 6.96, 0.27], [1.19, 4.44, 5.94], [5.86, 2.62, 1.78], [5.17, 4.96, 6.54], [8.33, 2.91, 7.46], [5.31, 9.6, 4.17], [1.45, 1.08, 4.59], [4.28, 4.77, 2.7], [7.02, 6.57, 7.07], [5.61, 10.85, 6.2], [2.02, 3.53, 8.49], [2.96, 7.7, 6.71], [6.48, 2.09, 8.76], [2.83, 2.67, 10.41], [0.18, 5.24, 3.74], [3.27, 10.03, 5.99], [8.41, 9.25, 9.12], [9.96, 7.16, 9.51], [4.91, 3.47, 4.5], [9.79, 4.01, 5.82], [6.69, 9.98, 0.15], [8.2, 7.84, 0.25], [9.82, 1.7, 0.8], [1.51, 7.23, 8.84], [7.66, 6.17, 9.62], [4.47, 9.9, 10.23], [5.87, 2.46, 6.48], [4.4, 4.01, 0.49], [6.29, 8.11, 9.33], [7.65, 10.26, 4.94], [0.59, 8.37, 6.89], [6.7, 4.47, 8.24], [1.18, 6.86, 5.2], [8.78, 3.87, 9.84], [1.13, 1.14, 8.86], [4.53, 3.76, 8.79], [4.75, 9.19, 7.83], [4.65, 7.37, 2.91], [5.7, 1.1, 3.98], [9.97, 0.12, 4.68], [7.25, 1.4, 0.08], [6.32, 10.69, 8.87], [3.5, 5.83, 5.03], [5.22, 10.69, 1.91], [5.15, 7.92, 5.8], [3.62, 7.71, 9.81], [5.38, 8.01, 0.61], [3.06, 8.21, 4.41], [9.6, 9.47, 3.0], [3.44, 3.47, 6.43], [0.35, 5.22, 9.58], [6.49, 3.68, 10.46], [4.82, 6.71, 7.97], [10.42, 8.3, 1.04], [10.62, 3.47, 7.97], [7.07, 3.29, 3.6], [0.13, 6.02, 7.25], [9.1, 6.25, 5.56]], "Ge": [[2.7, 5.55, 7.47], [3.11, 10.53, 3.58], [9.05, 10.27, 0.57], [9.57, 10.01, 7.05], [8.74, 4.89, 3.57], [2.5, 9.48, 8.34], [0.35, 2.91, 10.34], [2.54, 0.37, 10.82], [1.53, 2.12, 6.66], [8.08, 1.87, 5.16], [8.25, 3.27, 1.37], [0.48, 7.64, 3.01], [2.3, 3.76, 3.99]], "Sc": [[9.85, 5.68, 1.03], [3.49, 1.95, 2.27], [7.07, 8.71, 2.53], [0.53, 0.09, 2.04], [3.83, 1.14, 8.12], [10.47, 2.66, 3.55], [6.67, 5.68, 1.38], [6.24, 5.97, 4.35], [2.84, 8.83, 1.44], [0.27, 9.51, 9.79], [9.23, 1.13, 9.15], [7.91, 0.81, 2.61], [1.75, 4.43, 1.31]]}}, "density": {"method": "The volume that VASP's r²SCAN gave after the learned potential's quench.", "known_error": "Against 31 measured amorphous metals it was 3% high on average, and its root-mean-square error in a change was 9%.", "g_per_cm3": 7.67}}